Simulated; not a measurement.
{"formula": "RuRhZnGe", "space_group": "F-43m", "property": "Mössbauer parameters", "of": {"nucleus": "99Ru"}, "method": {"name": "r²SCAN", "program": "dft", "known_error": "In our tests its isomer shifts missed 11 measured ones by 0.06 mm/s on average, of a range of 1.9."}, "notes": ["The parameters are for atoms at rest. Velocities are for the γ ray of 89.4 keV.", "The isomer shift is against Ru metal, from the density at the nucleus by a straight line that is fitted to the measured shifts of 11 sites. Four of those are complex ions, which we calculated in salts of our own choice."], "values": {"sites": {"Ru": {"isomer_shift_mm_per_s": -0.67, "quadrupole_coupling_mm_per_s": 0}}}, "structure": {"cell": {"a": 5.974}, "sites": [["Ru", "4a", 0, 0, 0], ["Rh", "4b", 0.5, 0.5, 0.5], ["Zn", "4c", 0.25, 0.25, 0.25], ["Ge", "4d", 0.75, 0.75, 0.75]], "relaxed_in": "r²SCAN", "starting_structure": "a calculated one from the Alexandria database"}, "ground_state": {"method": "r²SCAN", "program": "dft", "energy_above_hull_meV_per_atom": 16, "magnetic_order": "none"}, "notes_on_the_results": {"notes": ["By Löwdin's projections, Ru's d orbitals hold 7.74 electrons. These counts move charge from anions to cations, so they compare only between sites with like neighbours, and to about 0.03 electron."]}, "run_times": {"this_property": ["r²SCAN single point with electric field gradients, 2 runs (4 atoms): 20 s (19×19×19 k-mesh) and 38 s (27×27×27 k-mesh) on 4 vCPUs (AMD EPYC).", "r²SCAN single point (4 atoms, 16×16×16 k-mesh): 16 s on 4 vCPUs (AMD EPYC).", "Together these used 4.9 vCPU-minutes."]}}